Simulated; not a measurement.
{"formula": "CaTe2O5", "space_group": "P2_1/c", "property": "the electronic and static permittivities, Born charges and optical vibrations at Γ", "method": {"name": "the dielectric response, starting from the crystal as relaxed in HSEsol", "program": "our DFT code", "run_in": "HSEsol", "by_quantity": ["birefringence: HSEsol, of the electrons alone, at long wavelengths; in size", "refractive index: HSEsol, of the electrons alone, at long wavelengths"], "in_general": "Perturbation theory gives the electronic permittivity and, except in most magnets, the Born charges. Where it can't take the ground state's functional, another stands in. Harmonic vibrations give the ions' part. Against measurements, r²SCAN's electronic permittivity was typically 5% off (HSE06's 2%), at worst 31% high or 66% low, and the top frequency 3%. Across 120 crystals, r²SCAN's static permittivity was typically 4% off below 20, and 21% above. Our DFT code gives the electrons' response and force constants. A repeat uses VASP. Our own scripts take slopes where runs give only forces or Berry phases, impose symmetry and sum rules, find the modes, and apply Gonze and Lee's formulas.", "caveats": ["Our DFT code calculated the response to a field and the vibrations at Γ by perturbation theory in HSEsol, for the relaxed crystal. The force constants come from a coarser k-mesh than usual, and are corrected by the change that r²SCAN shows between the two. The field's k-mesh was a little too coarse. So the response is corrected by two thirds of the change that r²SCAN shows from that mesh to a converged one, since HSE06's electronic permittivity changed by about that share in our tests.", "Those differ slightly, which adds to the error of any difference between the runs, and can by itself fail a check."]}, "structure": {"cell": {"a": 9.381, "b": 5.684, "c": 10.957, "beta": 114.69}, "sites": [["Ca", "4e", 0.0225, 0.2006, 0.1394], ["Te", "4e", 0.2621, 0.6815, 0.2224], ["Te", "4e", 0.3494, 0.1427, 0.4898], ["O", "4e", 0.1185, 0.6422, 0.5868], ["O", "4e", 0.1401, 0.5097, 0.2863], ["O", "4e", 0.2058, 0.5244, 0.8447], ["O", "4e", 0.2262, 0.0865, 0.5976], ["O", "4e", 0.4787, 0.6055, 0.0911]], "relaxed_in": "HSEsol", "starting_structure": "a measured one from the Crystallography Open Database"}, "values": {"electronic_permittivity": 3.42, "static_permittivity": 11.9, "refractive_index": 1.85, "birefringence": 0.15, "lowest_optical_vibration_at_Γ_in_cm⁻¹": 56, "highest_vibration_at_Γ_without_the_longitudinal_shift_in_cm⁻¹": 827, "highest_vibration_at_Γ_with_the_longitudinal_shift_in_cm⁻¹": 828}, "notes_on_the_results": {"notes": ["Our DFT code calculated the response to a field and the vibrations at Γ by perturbation theory in HSEsol, for the relaxed crystal. The force constants come from a coarser k-mesh than usual, and are corrected by the change that r²SCAN shows between the two. The field's k-mesh was a little too coarse. So the response is corrected by two thirds of the change that r²SCAN shows from that mesh to a converged one, since HSE06's electronic permittivity changed by about that share in our tests. Uncorrected, its mean is 3.41.", "Electronic permittivity ε∞, with the ions held: 3.20 along b, and from 3.31 to 3.76 in the plane of a and c, with a mean of 3.42. Well below the gap and above the vibrations, the mean gives a refractive index of 1.850, and the birefringence is 0.150.", "Born charges in e, as means over directions, with their range over an element's sites: Ca +2.61, Te +3.58 to +3.59, O −2.26 to −1.78.", "Static permittivity, with the ions free and the cell held: 9.26 along b, and from 8.22 to 18.3 in the plane of a and c, with a mean of 11.9. Of the 8.49 that the ions add to the mean, 1.48 comes from the vibration at 62 cm⁻¹ (kinetic energy 68% Te, 20% O and 12% Ca), 0.75 from that at 261 cm⁻¹ (64% Ca, 18% O and 18% Te) and 0.70 from that at 337 cm⁻¹ (78% O and 14% Ca). The polar vibrations' mean frequency, weighted by what each adds and taken over inverse squares, is 113 cm⁻¹.", "Optical vibrations at Γ, without the longitudinal shift, run from 56 to 827 cm⁻¹, and number 93. The lowest one's kinetic energy is 76% Te, 14% O and 10% Ca, and the highest one's 92% O. With the field that a long polar wave brings, the highest frequency in any direction is 828 cm⁻¹."]}, "run_times": {"this_calculation": ["Our DFT code, HSEsol DFPT Γ-point phonons with their ground state (32 atoms, 9 k-points): 73 min on 32 vCPUs (Intel Xeon).", "Our DFT code, r²SCAN DFPT Γ-point phonons with their ground state, 2 runs (32 atoms): 73 s (24 k-points) and 98 s (9 k-points) on 16 vCPUs.", "Our DFT code, HSEsol single point (32 atoms, 9 k-points): 2.5 min on 16 vCPUs (Intel Xeon).", "Our DFT code, HSEsol DFPT permittivity and Born charges with their ground state (32 atoms, 9 k-points): 14 min on 32 vCPUs (AMD EPYC).", "Our DFT code, r²SCAN DFPT permittivity and Born charges with their ground state (32 atoms, 9 k-points): 2.3 min on 16 vCPUs (Intel Xeon).", "Our DFT code, r²SCAN DFPT permittivity and Born charges with their ground state (32 atoms, 24 k-points, further k-points of its own for the field's response): 28 s on 16 vCPUs (AMD EPYC).", "Together these used 49 vCPU-hours."]}}